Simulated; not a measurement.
{"formula": "CaRuGe", "space_group": "P4/nmm", "property": "plasma frequency and Fermi velocity", "method": {"name": "r²SCAN", "program": "The DFT code and BoltzTraP2 26.3.1", "known_error": "In our tests on 28 metals, its plasma frequencies missed the measured ones by 13% in the median and were mostly too high, most of all in the magnets Fe and FeSn, at 1.7 and 2.6 times the measured."}, "notes": ["BoltzTraP2 interpolated the bands from 396 irreducible k-points. The sums over the Fermi surface are at 300 K, without spin–orbit coupling. The plasma frequency is Drude's, unscreened. All electrons are taken to have one mean free path λ, which isn't calculated. Correlations that make electrons heavier are left out."], "structure": {"origin_choice": 2, "cell": {"a": 4.318, "c": 6.632}, "sites": [["Ca", "2c", 0.25, 0.25, 0.3138], ["Ru", "2a", 0.75, 0.25, 0], ["Ge", "2c", 0.25, 0.25, 0.8155]], "relaxed_in": "r²SCAN", "starting_structure": "a calculated one from the Open Quantum Materials Database"}, "values": {"plasma_frequency_eV": 2.19, "rms_fermi_velocity_1e5_m_per_s": 3.38, "resistivity_times_mean_free_path_1e-16_ohm_m2": 37.2, "lowest_plasma_frequency_eV": 1.06, "highest_plasma_frequency_eV": 2.58, "resistivity_times_mean_free_path_along_best_axis_1e-16_ohm_m2": 27.7, "resistivity_times_mean_free_path_along_worst_axis_1e-16_ohm_m2": 118}, "ground_state": {"method": "r²SCAN", "program": "dft", "energy_above_hull_meV_per_atom": 0, "magnetic_order": "none"}, "notes_on_the_results": {"notes": ["The plasma frequency is 2.58 eV in the ab plane and 1.06 along c, with a root mean square of 2.19. On their own k-mesh, these sums have 0.33 states per eV and atom at the Fermi level.", "The resistivity times λ is 27.7 × 10⁻¹⁶ Ω m² in the ab plane and 118 along c, with a harmonic mean of 37.2."]}, "run_times": {"this_property": ["r²SCAN single point with band energies, 2 runs (6 atoms, 384 k-points): 12 s (bands at 72 k-points) and 13 s (bands at 165 k-points) on 4 vCPUs (AMD EPYC).", "r²SCAN single point with band energies, 3 runs (6 atoms, 384 k-points): from 8 s to 8 s (both of those: bands at 320 k-points) on 16 vCPUs (AMD EPYC), summing to 24 s.", "BoltzTraP2, band interpolation and Boltzmann transport, 3 runs (6 atoms, 6 bands): from 3 s (72 irreducible k-points) to 3 s (396 irreducible k-points) on 4 vCPUs (Intel Xeon), summing to 9 s.", "Together these used 8.7 vCPU-minutes."]}}